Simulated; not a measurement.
{"film": "Ni", "face": "Ni(111)", "precursor": "Ni(dmap)2", "co_reactants": ["NH3"], "abbreviations": {"Hdmap": "1-dimethylamino-2-propanol, C5H13NO", "dmap": "1-dimethylamino-2-propoxide, C5H12NO"}, "about": "A calculated cycle of thermal atomic layer deposition (ALD), in growth on one face of the film itself, so it says nothing of nucleation on another material. Its values are calculated, and use a measurement only where they say so. The precursor and the process may never have been tried, and volatility wasn't calculated. * marks an adsorbed species, (g) a gas and (s) a solid. Formulas show which atoms are joined, and no multiple bonds.", "caveat": "In rev-vdW-DF2's tests of this slab with Cl, CO and an adatom, a finer k-mesh than the energies' moved an energy of adsorption by up to 0.01 eV (0.8%), a wider cell (where the site was the same) by 0.007 eV (0.4%), and more held layers by 0.01 eV (0.6%), where the percentages are of those energies' mean size. r²SCAN+rVV10 makes the clean slab a stronger magnet than rev-vdW-DF2 does (0.81 μB an atom against 0.65), and can stand apart on it: counted from CH₄ and H₂, it puts a C atom 0.48 eV higher, against at most 0.13 on the pure metals without spin.", "series": ["Thermal ALD on Ni(111) with NH3, in which the metal's precursor changes", "Thermal ALD on Ni(111) from Ni(dmap)2, in which the co-reactant changes", "Thermal ALD from Ni(dmap)2 and NH3, in which the film or its face changes"], "conditions": "Ni(dmap)2 at 10 Pa for 2 s, then NH3 at 100 Pa for 10 s, each followed by 5 s in vacuum.", "method": {"slab": "The slab was cut from the crystal at rev-vdW-DF2's lattice (a = 3.497 Å), and is 6.1 Å thick, with its lowest 50% of atoms held. It's a magnet in rev-vdW-DF2, with up to 0.7 μB on an atom, and the learned potentials that proposed its structures take no spin.", "dft": "Plane-wave PAW DFT in our DFT code. Each adsorbed fragment and each step was calculated alone on a slab about 11 to 14 Å wide. Learned potentials proposed poses and paths, and rev-vdW-DF2 gave the structures and the adsorbates' harmonic vibrations. r²SCAN+rVV10, optB88-vdW and RPBE are single points on those. optB88-vdW is close kin to rev-vdW-DF2, so their agreement shows little. RPBE has no dispersion, and can leave a molecule unbound on those structures, which acts as a false barrier to its landing, so its kinetics means little for bulky precursors.", "network": "The steps were listed by rule: the loss of each ligand, the scissions of small fragments, chosen transfers of H and of ligands, and the ways to volatile products. A step outside that list may be faster. A metal complex or silane that any of our cycles doses is taken only in the pose in which it lands, even where a step makes it on the face. Some have a form that is lower by 0.2 to about 2 eV, so such a step can be far too slow. A larger ligand breaks down only by the one or two routes that a rough search with the learned potential PET-MAD found easiest, and takes H in one order. That choice matters: for one Ru precursor, adding other cycles' carbon fragments cut the growth 7 to 600 times, and the precursor's own deposition thousands of times.", "rates": "Harmonic transition-state theory, on the adsorbates' own modes less a saddle's lowest, with those under 50 cm⁻¹ raised to that, and ideal gases with their full entropy. There's no tunnelling, and equivalent paths count once. Diffusion and a molecule's landing in its adsorbed state are assumed to have no barrier. An atom joins or leaves a solid, with no barrier, as a bare adatom. On a flat face a lone one usually lies well above the solid, so the last ligand may leave more easily at a real step or island. A metal atom can also do so with one of the face's O, as at a kink, and in a further run with one halogen. Either can give etching, which may or may not be real. Where DFT's layers of a compound film's own elements, or of Al or Zn, gather into islands, atoms also pass straight between those and the solids, which can speed etching as well as growth, though a step's values are a lone adatom's. Other atoms first have to leave theirs.", "simulation": "Our own mean-field rate equations, with 15 sites a nm² and nothing fitted to measurements, ran from the clean face for up to 100 cycles. Residues can go on building up for thousands, so even a growth that isn't marked as still changing may later fall, or stop. By-products never return, one with a metal, Si or B but no C or H leaves no faster than its vapour pressure in that functional allows (where it isn't also a reactant, and the calculated solids and 100 Pa of O2 can make it up; RPBE's is often many powers of ten above the others', and can give false etching), and the face keeps its structure. In a cycle, residues stay on top and block the face, and a solid that their chemical potentials favour is only noted. The precursor was also run by itself, on the steps that all its cycles on this face share, and once more with its metal's carbides, nitrides, oxides and phosphides free to grow and one atomic layer of the film within reach. Any carbon of its own can also become graphite, with no barrier, in a third such run, and in no other. In those three its own O, and its N except on a nitride, are crowded as its other fragments are. No other solid has a surface of its own, so the model can miss the growth of an oxide that ends a real window. The cycles ended sooner only where they repeated exactly, or were very slow to integrate. Any others are marked as still changing if their deposit varied by over 5% plus 0.005 atoms a nm² in the last 30, unless they swing. A swing's mean can depend on the time steps. Bare foreign adatoms that are under 1e-20 a site name no solid, unless the face also holds islands of them, or bare carbon chains.", "crowding": "A fragment's binding weakens as in DFT's layers of it, or of one with the same two or more atoms other than H, and steeply beyond the densest, which a small cell can make too sharp for a large ligand. Any other, and NH3, is raised by the layer's spreading pressure times its van der Waals footprint, and if it's volatile by at most its binding. Any attraction in DFT's layers is left out, unless single atoms gather into islands. A gas with a calculated vapour pressure counts as volatile above 1e-4 Pa, a sharp switch that can itself start or stop the growth. Only this cycle's own layers lend their curves, so another cycle on this face may crowd the same fragment differently. A molecule that may lie on top of the layer takes almost no room, so one that evaporates slowly can pile up past a layer. A metal complex's saddle is raised as its reactants are, and any other by the mean of its two sides. There are no hydrogen bonds between unlike species, so NH3 and H2O are hindered too much. In 5678 of our rev-vdW-DF2 calculations of a fragment or a saddle in a layer of another, made after this rule was chosen, the mean rise was 0.52 eV, and 0.80 eV by this rule, whose mean error was 0.50 eV (77% of the rises' mean size). 40% of those layers were of O, CO, Cl or F, and 75% on pure metals. A full layer can jam, since a step's products need their whole size in it, which can give a false lack of growth. Growth can be very sensitive to those sizes: making one residue 7% smaller cut one cycle's a hundredfold, and giving fragments that differ only in H their own sizes, in place of one, moved some onsets by over 200 K, in several functionals alike. The model also assumes that H crowds only H, that bare metal atoms crowd only each other, that a co-reactant's own O, N, halogen, Si, B, Al or Zn species crowd only each other (but for O beside a halide or oxide precursor), and that all the rest crowd each other. In DFT's layers those groups do crowd each other. The assumption stands in for a real layer's defects and for reactions on top of it, so the groups' amounts can add up to more than a real face holds. One further run has a single group. Where a layer was calculated in two cells, and its lone fragment binds more strongly in the wider one than in the narrower, that gain is left out, as is any smaller repulsion."}, "checks_against_measurements": ["This model missed our pass mark against published processes (70% of each outcome right, and temperatures within 50 K, better than guessing their median and 75% in order). So did an earlier version, whose cases guided its changes. It ran at its own doses, on flat faces, and is fitted to no case, but wasn't built blind to any. Growth counted, self-limited or not, at any temperature that the paper tried, unless one foreign solid stayed favoured. The figures are rev-vdW-DF2's. Its new cases are too few for a pass. Of 6 processes that grew the metal, it grew it in 3, but all of those are just old cases with one more dose. In 6 that grew an oxide or a nitride, it grew no metal, but nothing else either. For 7 precursors, its temperatures of decomposition were a mean 219 K from the published ones (42% of the absolute temperature; +162 K with its sign), or 120 K (23%; +40 K) if their carbon can become graphite, against 85 K for guessing their median. Many of the published ones are only upper bounds, and one is disputed. On the old cases, which are no test of the changes, it grew the metal in 19 of the 24 that did (RPBE in 4, and rev-vdW-DF2 in 2 if every adsorbate crowds every other), and wrongly in 3 of the 11 that didn't. It was off by 78 K (16%; +58 K) in 18 lowest reported temperatures of growth, against 47 K for guessing, and by 267 K (50%; +255 K) in 8 of decomposition, or 126 K (24%; +37 K) with graphite, against 86 K. Temperatures outside 50 to 650 °C count as those ends, and without graphite 9 of the 15 precursors didn't decompose below 650 °C. Most of the processes that grew the metal burn the ligands of Ru, Rh or Ir, and none confirms the model's growth from a chloride, or of a silicide or an aluminide.", "The model also missed our pass mark on published processes for Co, Cu, Ni, Pt, W and four nitrides, with no silicide or aluminide among them. They were listed beforehand, but the model was then changed after runs on closely related cycles, and a few weren't calculated. In rev-vdW-DF2 it grew the metal in 13 of 15 that did (7 if every adsorbate crowds every other, and 4 in RPBE), though two of those were only a Cu precursor's own decomposition. The count stayed at 13 until more of nitrogen's steps were added, which made it 14, but that came after these results had been seen, so the gain is no test. It grew the metal in just 2 of 12 more that had been set aside as poorer tests. It grew a conducting nitride in 2 of 10 that did, and only from 450 °C. Of 28 that gave an oxide, another nitride or nothing, it wrongly grew the conductor in 11 (4 with that crowding), and nothing in 14. With O₂ or O₃ as the only co-reactant, all 12 processes of Co, Cu, Ni and W really gave oxides, but it gave the metal in 7. It was off by a mean 122 K (23% of the absolute temperature; +89 K with its sign) in 11 lowest reported temperatures of growth, most of all on the nitrides, against 79 K for guessing their median. In 11 temperatures of decomposition, many only bounds and none on Cu or Ni, it was off by 264 K (51%; +264 K), or 135 K (26%; +84 K) with graphite, against 66 K. Those figures count as 650 °C the 2 that didn't grow below that, and the 7 that didn't decompose (1 with graphite).", "Against the tabulated enthalpies of 26 whole reactions of 12 precursors (halides, carbonyls and RuO₄), for each molecule of precursor, the mean absolute error was 1.57 eV (47% of the mean size) in rev-vdW-DF2, 1.59 (47%) in r²SCAN+rVV10, 1.94 (57%) in optB88-vdW and 1.76 (52%) in RPBE. Every one was too far uphill in every method, so the methods' spread doesn't show this error. VASP repeated three of them in all but RPBE, and was a further 0.05 to 0.36 eV uphill (2% to 13% of the error). In rev-vdW-DF2, 93 differences between them of over 0.3 eV (5.1 on average) were 15% off, and 95% had the right sign. So rev-vdW-DF2 missed our pass mark (0.5 eV and 15%). For 3 that burn two precursors' ligands, the mean absolute error was 5.53 eV (8.9% of the mean size) in rev-vdW-DF2, 4.46 (7.1%) in r²SCAN+rVV10, 5.67 (9.1%) in optB88-vdW and 4.88 (7.8%) in RPBE. So rev-vdW-DF2 missed our pass mark (the same).", "Against 15 barriers of small molecules on Ru, Rh, Ir and NiAl, derived from measurements (three are those of functionals that match molecular beams, one of them RPBE), the mean absolute error was 0.41 eV (46% of the mean size) in rev-vdW-DF2, 0.50 (55%) in r²SCAN+rVV10, 0.35 (39%) in optB88-vdW and 0.16 (18%) in RPBE. On average rev-vdW-DF2 put the 7 from the gas 0.56 eV (77%) too low, the 5 splittings on the surface 0.29 eV (31%) too low and the 3 recombinations 0.28 eV (22%) too high. In rev-vdW-DF2, 29 differences between them of over 0.2 eV (0.87 on average) were 58% off, and 86% had the right sign. So rev-vdW-DF2 missed our pass mark (0.2 eV and 25%, with differences under 50% off and 85% right in sign). RPBE met it. Trends between faces are barely tested. No measured case had a halogen, a precursor or a large ligand, or was on Mo or a silicide.", "Against 9 binding energies of H, O and small molecules on Ru, Rh and Ir, derived from measurements, the mean absolute error was 0.33 eV (29% of the mean size) in rev-vdW-DF2, 0.49 (43%) in r²SCAN+rVV10, 0.33 (29%) in optB88-vdW and 0.29 (25%) in RPBE. In rev-vdW-DF2, all of them were too strong. RPBE's error is mostly that of NH₃ and two alkanes, which it binds too weakly or not at all. In rev-vdW-DF2, 7 differences between them of over 0.2 eV (0.61 on average) were 25% off, and 100% had the right sign. So rev-vdW-DF2 missed our pass mark (0.2 eV and 25%, with differences under 50% off and 85% right in sign). Trends between faces are barely tested. No measured case had a halogen, a precursor or a large ligand, or was on Mo or a compound."], "this_network": {"fragments": 80, "steps": {"with a saddle": 133, "with no saddle on their lowest proposed path": 2}, "layers": 17}, "how_steps_are_given": "Each functional's list is the reaction energy and the barrier (electronic, in eV), and log10 of the rate constant per second at 200, 300 and 400 °C. All are for the bare face, and count from reactants that lie apart, so crowding changes them. A rate is the constant times each reactant's coverage, and a landing's is for one site at its dose's pressure. The bonds and the prefactor are rev-vdW-DF2's, and the prefactor goes with the electronic barrier at 300 °C. The lists of fastest steps rank only scissions, chosen transfers and desorption, and not additions or most other reverse steps, which may be faster.", "cycle": {"simulation": "rev-vdW-DF2's at 325 °C", "outcome": "self-limited growth", "its last cycle's balance for each Ni atom, to two figures, without traces but with side reactions, which an endless supply of gas can make huge": "Ni(dmap)2(g) + 4.4 NH3(g) → Ni(s) + 1.9 CH3N(CH3)CH2C(CH3)O(g) + 0.35 HCN(g) + 7.8 H2(g) + 2 N2(g)", "route": "One closed route along that cycle's net flows, for one unit of Ni. Others run beside it, so its net reaction needn't be the balance. On balance this route takes up no NH3.", "net": {"reaction": "Ni(dmap)2(g) → Ni(s) + 2 CH3N(CH3)CH2C(CH3)O(g) + H2(g)", "electronic energy, and free energy at 200, 300 and 400 °C with each gas at 1 bar, in eV": {"rev-vdW-DF2": [1.03, -1.21, -1.61, -2.01], "r²SCAN+rVV10": [1.39, -0.84, -1.24, -1.64], "optB88-vdW": [1.13, -1.11, -1.51, -1.9], "RPBE": [0.17, -2.07, -2.47, -2.86]}, "agreement": "The functionals agree on the sign at 300 °C, where they differ by up to 1.23 eV, or 72% of its mean size.", "by_other_methods": {"about": "Enthalpy at 298 K, partly from measurement. The gases and the solid's free atoms are in each method, in Gaussians, with rev-vdW-DF2's vibrations. The atoms condense by their elements' measured enthalpies of sublimation (CRC Handbook, 2000), and a compound forms from its elements in rev-vdW-DF2. It has no spin–orbit coupling, whose lowering of a heavy atom would put deposition further downhill. No rate or simulation uses it. Against the tabulated enthalpies of 12 reductions of gaseous halides and oxides by H₂, the mean absolute error was 0.46 eV (20% of the mean size) in ωB97M-V, 0.55 (23%) in ωB97M(2) and 0.35 (15%) in CCSD(T). So ωB97M-V missed our pass mark (0.5 eV and 15%). On the 26 reactions by which the slabs' methods were checked, the mean absolute error was 0.72 eV (21% of the mean size) in ωB97M-V, 0.85 (25%) in ωB97M(2) and 0.32 (9.4%) in CCSD(T). On the 3 that burn ligands, the mean absolute error was 1.68 eV (2.7% of the mean size) in ωB97M-V, 1.68 (2.7%) in ωB97M(2) and 0.32 (2.1%) in CCSD(T) (on the 1 that gave a value). No scored case had Rh or Ir. The double hybrid ωB97M(2) can break down on Ni and Co complexes: it gives 4.0 eV for Ni(CO)4 → Ni + 4 CO, over twice CCSD(T)'s 1.9. No scored case had Co.", "enthalpy_at_25_°C_eV": {"CCSD(T)": 1.46, "ωB97M-V": 0.66, "ωB97M(2)": 1.64}}}, "doses": [{"dose": "Ni(dmap)2", "sum": "Ni(dmap)2(g) → Ni(s) + 2 CH3N(CH3)CH2C(CH3)O(g) + H2(g)", "steps": [{"step": "Ni(dmap)2(g) → Ni(dmap)2*", "rev-vdW-DF2": [-2.28, 0.0, 3.7, 3.7, 3.6], "r²SCAN+rVV10": [-2.98, 0.0, 3.7, 3.7, 3.6], "optB88-vdW": [-2.53, 0.0, 3.7, 3.7, 3.6], "RPBE": [0.22, 0.22, -3.9, -3.4, -3.0]}, {"step": "Ni(dmap)2* → Ni(CH3N(CH3)CH2C(CH3)O)(dmap)* + H*", "rev-vdW-DF2": [-0.42, 0.79, 7.4, 8.6, 9.5], "r²SCAN+rVV10": [-0.34, 1.04, 4.7, 6.4, 7.7], "optB88-vdW": [-0.31, 0.86, 6.6, 8.0, 9.0], "RPBE": [0.09, 0.63, 9.1, 10.0, 10.7], "bonds_at_the_saddle": "C–H 1.68 Å", "log10_prefactor": 15.6}, {"step": "Ni(CH3N(CH3)CH2C(CH3)O)(dmap)* → Ni(dmap)* + CH3N(CH3)CH2C(CH3)O*", "note": "Its lowest proposed path had no saddle. Any further barrier is the height of a pose on that path over the lowest one.", "rev-vdW-DF2": [0.13, 0.61, 7.5, 8.7, 9.6], "r²SCAN+rVV10": [0.05, 0.53, 8.3, 9.4, 10.2], "optB88-vdW": [0.16, 0.57, 7.9, 9.0, 9.9], "RPBE": [-0.26, 0.49, 8.8, 9.8, 10.5], "log10_prefactor": 14.1}, {"step": "Ni(dmap)* → Ni(CH3N(CH3)CH2C(CH3)O)* + H*", "rev-vdW-DF2": [0.11, 0.9, 5.8, 7.2, 8.2], "r²SCAN+rVV10": [0.34, 1.04, 4.4, 6.0, 7.2], "optB88-vdW": [0.17, 0.95, 5.3, 6.8, 7.8], "RPBE": [0.05, 0.99, 4.9, 6.4, 7.5], "bonds_at_the_saddle": "C–H 1.62 Å", "log10_prefactor": 15.1}, {"step": "Ni(CH3N(CH3)CH2C(CH3)O)* → Ni* + CH3N(CH3)CH2C(CH3)O*", "rev-vdW-DF2": [0.37, 0.68, 3.7, 4.9, 5.8], "r²SCAN+rVV10": [0.16, 0.35, 7.2, 7.8, 8.2], "optB88-vdW": [0.4, 0.71, 3.4, 4.7, 5.6], "RPBE": [1.12, 1.53, -5.4, -2.6, -0.6], "bonds_at_the_saddle": "Ni–O 2.56 Å", "log10_prefactor": 10.9}, {"step": "CH3N(CH3)CH2C(CH3)O* → CH3N(CH3)CH2C(CH3)O(g)", "times": "2", "rev-vdW-DF2": [1.6, 1.6, 3.7, 6.5, 8.5], "r²SCAN+rVV10": [2.11, 2.11, -1.7, 2.1, 4.8], "optB88-vdW": [1.68, 1.68, 2.9, 5.9, 7.9], "RPBE": [-0.38, 0.0, 13.0, 13.1, 13.1], "log10_prefactor": 20.6}, {"step": "2 H* → H2*, with no saddle by assumption", "note": "Many starts of H2* fell apart as they relaxed on the learned potential PET-MAD, so the simulation lets it split and rejoin with no saddle, beside any path that has one. DFT didn't test that.", "reaction_energy_eV": {"rev-vdW-DF2": 0.82, "r²SCAN+rVV10": 0.85, "optB88-vdW": 0.79, "RPBE": 0.76}}, {"step": "H2* → H2(g)", "rev-vdW-DF2": [0.26, 0.26, 11.8, 12.2, 12.4], "r²SCAN+rVV10": [0.35, 0.35, 10.9, 11.4, 11.7], "optB88-vdW": [0.2, 0.2, 12.5, 12.7, 12.9], "RPBE": [0.0, 0.0, 13.0, 13.1, 13.1], "log10_prefactor": 14.4}, {"step": "Ni* → Ni(s)", "reaction_energy_eV": {"rev-vdW-DF2": -1.17, "r²SCAN+rVV10": -1.26, "optB88-vdW": -1.11, "RPBE": -1.05}}]}]}, "competing_reactions": {"fastest_steps_of_each_reactant_and_ligand": {"Ni(dmap)2*": [{"step": "Ni(dmap)2* → Ni(CH3N(CH3)CH2C(CH3)O)(dmap)* + H*", "values": "as above"}, {"step": "Ni(dmap)2* → Ni(CH3N(CH2)CH2CH(CH3)O)(dmap)* + H*", "rev-vdW-DF2": [-0.37, 0.81, 5.6, 6.8, 7.7], "r²SCAN+rVV10": [-0.42, 0.89, 4.8, 6.2, 7.2], "optB88-vdW": [-0.21, 0.92, 4.5, 5.9, 6.9], "RPBE": [0.2, 1.14, 2.1, 4.0, 5.3], "bonds_at_the_saddle": "C–H 1.53 Å", "log10_prefactor": 14.0}, {"step": "Ni(dmap)2* + H* → Ni(dmap)* + Hdmap*", "note": "Its top is the highest of several saddles.", "rev-vdW-DF2": [0.39, 0.95, 4.1, 5.8, 7.0], "r²SCAN+rVV10": [0.66, 1.14, 2.0, 4.1, 5.5], "optB88-vdW": [0.41, 0.99, 3.7, 5.4, 6.7], "RPBE": [-0.14, 1.03, 3.2, 5.0, 6.3], "bonds_at_the_saddle": "Ni–O 1.96 Å, O–H 1.44 Å", "log10_prefactor": 14.1}, {"step": "Ni(dmap)2* → Ni(dmap)2(g)", "rev-vdW-DF2": [2.28, 2.28, -6.0, -1.9, 1.1], "r²SCAN+rVV10": [2.98, 2.98, -13.4, -7.9, -4.1], "optB88-vdW": [2.53, 2.53, -8.7, -4.0, -0.8], "RPBE": [-0.22, 0.0, 13.0, 13.1, 13.1], "log10_prefactor": 18.2}], "NH3*": [{"step": "NH3* → NH3(g)", "rev-vdW-DF2": [0.98, 0.98, 5.8, 7.3, 8.4], "r²SCAN+rVV10": [1.05, 1.05, 5.0, 6.7, 7.9], "optB88-vdW": [0.99, 0.99, 5.7, 7.3, 8.4], "RPBE": [0.47, 0.47, 11.1, 11.8, 12.2], "log10_prefactor": 15.9}, {"step": "NH3* + N* → NH2* + NH*", "rev-vdW-DF2": [-0.27, 0.93, 3.7, 5.1, 6.2], "r²SCAN+rVV10": [-0.42, 0.9, 4.0, 5.3, 6.3], "optB88-vdW": [-0.25, 0.94, 3.6, 5.1, 6.1], "RPBE": [-0.13, 0.98, 3.1, 4.7, 5.7], "bonds_at_the_saddle": "N–H 1.16 Å, N–H 1.55 Å", "log10_prefactor": 13.3}, {"step": "NH3* + O* → NH2* + OH*", "rev-vdW-DF2": [0.24, 1.02, 3.0, 4.7, 5.9], "r²SCAN+rVV10": [-0.02, 0.79, 5.3, 6.7, 7.6], "optB88-vdW": [0.25, 1.0, 3.1, 4.8, 6.1], "RPBE": [0.4, 1.07, 2.4, 4.3, 5.6], "bonds_at_the_saddle": "N–H 2.39 Å, H–O 0.98 Å", "log10_prefactor": 13.6}, {"step": "NH3* → NH2* + H*", "rev-vdW-DF2": [0.02, 1.26, 0.5, 2.5, 4.0], "r²SCAN+rVV10": [-0.06, 1.28, 0.3, 2.4, 3.9], "optB88-vdW": [0.07, 1.32, -0.2, 2.0, 3.5], "RPBE": [0.22, 1.45, -1.5, 0.9, 2.6], "bonds_at_the_saddle": "N–H 1.50 Å", "log10_prefactor": 13.6}], "dmap*": [{"step": "dmap* → CH3N(CH3)CH2C(CH3)O* + H*", "rev-vdW-DF2": [0.16, 0.87, 5.5, 6.9, 7.9], "r²SCAN+rVV10": [0.29, 1.0, 4.2, 5.8, 7.0], "optB88-vdW": [0.25, 0.97, 4.5, 6.1, 7.2], "RPBE": [0.39, 1.01, 4.1, 5.7, 6.8], "bonds_at_the_saddle": "C–H 1.50 Å", "log10_prefactor": 14.6}, {"step": "dmap* → CH3N(CH2)CH2CH(CH3)O* + H*", "rev-vdW-DF2": [0.04, 0.88, 5.1, 6.4, 7.4], "r²SCAN+rVV10": [0.11, 0.9, 4.9, 6.3, 7.3], "optB88-vdW": [0.13, 0.99, 3.9, 5.5, 6.6], "RPBE": [0.28, 1.08, 2.9, 4.6, 5.9], "bonds_at_the_saddle": "C–H 1.53 Å", "log10_prefactor": 14.2}, {"step": "dmap* + NH3* → Hdmap* + NH2*", "rev-vdW-DF2": [0.86, 1.2, 0.3, 2.3, 3.7], "r²SCAN+rVV10": [1.18, 1.34, -1.1, 1.1, 2.7], "optB88-vdW": [0.88, 1.2, 0.3, 2.3, 3.7], "RPBE": [0.65, 1.18, 0.5, 2.5, 3.9], "bonds_at_the_saddle": "N–H 1.57 Å, O–H 1.06 Å", "log10_prefactor": 12.9}]}, "the_precursor_alone": {"about": "One dose and purge of the precursor on the clean face at 400 °C, in rev-vdW-DF2's simulation.", "gases_given_off_less_taken_up_per_nm2": {"CH3N(CH3)CH2C(CH3)O(g)": 92, "H2(g)": 63, "Ni(dmap)2(g)": -48, "HCN(g)": 3.1, "CO(g)": 2.8, "CO2(g)": 0.14, "C2H2(g)": 0.03}, "left_on_each_nm2": {"C2*": 4.7, "C*": 0.093}, "one_of_its_routes": "Ni(dmap)2(g) → Ni(s) + 2 CH3N(CH3)CH2C(CH3)O(g) + H2(g)", "steps": [{"step": "Ni(dmap)2(g) → Ni(dmap)2*", "values": "as above"}, {"step": "Ni(dmap)2* → Ni(CH3N(CH3)CH2C(CH3)O)(dmap)* + H*", "values": "as above"}, {"step": "Ni(CH3N(CH3)CH2C(CH3)O)(dmap)* → Ni(dmap)* + CH3N(CH3)CH2C(CH3)O*", "values": "as above"}, {"step": "Ni(dmap)* → Ni(CH3N(CH3)CH2C(CH3)O)* + H*", "values": "as above"}, {"step": "Ni(CH3N(CH3)CH2C(CH3)O)* → Ni* + CH3N(CH3)CH2C(CH3)O*", "values": "as above"}, {"step": "CH3N(CH3)CH2C(CH3)O* → CH3N(CH3)CH2C(CH3)O(g)", "times": "2", "values": "as above"}, {"step": "2 H* → H2*, with no saddle by assumption", "values": "as above"}, {"step": "H2* → H2(g)", "values": "as above"}, {"step": "Ni* → Ni(s)", "values": "as above"}]}, "by_thermodynamics": {"about": "Each reactant's most favourable overall reaction by itself or with the film, whatever its rate, among the calculated solids and this network's gases, by rev-vdW-DF2's free energy at 300 °C.", "Ni(dmap)2": {"reaction": "Ni(dmap)2(g) → Ni(s) + 3 C(s) + CO2(g) + N2(g) + 6 CH4(g)", "electronic energy, and free energy at 200, 300 and 400 °C with each gas at 1 bar, in eV": {"rev-vdW-DF2": [-3.19, -8.85, -9.89, -10.92], "r²SCAN+rVV10": [-3.03, -8.68, -9.73, -10.75], "optB88-vdW": [-3.25, -8.9, -9.94, -10.97], "RPBE": [-5.11, -10.76, -11.8, -12.83]}, "agreement": "The functionals agree on the sign at 300 °C, where they differ by up to 2.07 eV, or 20% of its mean size."}, "NH3": {"reaction": "NH3(g) → 3/2 H2(g) + 1/2 N2(g)", "electronic energy, and free energy at 200, 300 and 400 °C with each gas at 1 bar, in eV": {"rev-vdW-DF2": [0.84, -0.01, -0.12, -0.24], "r²SCAN+rVV10": [0.99, 0.14, 0.03, -0.09], "optB88-vdW": [0.77, -0.08, -0.19, -0.31], "RPBE": [0.8, -0.05, -0.16, -0.28]}, "agreement": "The functionals disagree on the sign at 300 °C, where they differ by up to 0.22 eV, or 176% of its mean size."}}, "decomposition_in_the_gas": {"method": "Single points in Gaussian bases in our DFT code, on PBE0-D3(BJ) structures, for the single steps that a search with the learned potential OrbMol-v2 found likeliest. Saddles have transition-state theory's rates, and bonds that break without one a ceiling, from rejoining at every collision. The rates are for 10 Pa of the vapour in 100 Pa of N2, and are forward ones alone, so less is lost where the products rejoin. Surfaces, chains and routes of several steps aren't counted, and can be far faster. Against 5 measured rates of silanes' and aluminium alkyls' eliminations at high pressure, the rates were off by a mean factor of 18.1 in ωB97M-V, 19.8 in PBE0-D3(BJ) and 86.0 in r²SCAN-D4. As free-energy barriers, in ωB97M-V, 8 differences between them of over 0.2 eV (0.68 on average) were 29% off, and 100% had the right sign. So ωB97M-V missed our pass mark (tenfold, with differences under 50% off and 85% right in sign). No transition metal's rate was checked, nor the slowing at low pressure. These rates aren't in the simulation.", "Ni(dmap)2": {"fastest_at_400_°C": "Ni(dmap)2 → NiH(dmap) + CH3N(CH3)CH2C(CH3)O", "doubts": ["Some of these results are doubtful; see the notes after them."], "log10 of the calculated channels' forward rate per second at 200, 300 and 400 °C": {"ωB97M-V": [-4.7, -1.4, 0.9], "PBE0-D3(BJ)": [-3.3, -0.3, 1.9], "r²SCAN-D4": [-3.3, 0.2, 2.5], "ωB97M(2)": [-8.7, -3.2, 0.1], "CCSD(T)": [-6.8, -1.6, 0.8]}, "notes_on_the_results": {"doubts": ["The total lacks Ni(dmap)2 → Ni(dmap)(CH3) + CH3N(CH3)CH2CHO, which has no rate but may be faster.", "The fastest channel, Ni(dmap)2 → NiH(dmap) + CH3N(CH3)CH2C(CH3)O, needs a change of spin, so its real rate may be lower by many powers of ten.", "ωB97M-V's energy of Ni(dmap)2 → NiH(dmap) + CH3N(CH3)CH2C(CH3)O is 44 kJ/mol below CCSD(T)'s 293 (both electronic), so the main value is unsure.", "The energy of Ni(dmap)2 → NiH(dmap) + CH3N(CH3)CH2C(CH3)O by ωB97M(2) lies 49 kJ/mol outside the other functionals' 243 to 262 (all electronic). Either side may be wrong."]}}, "NH3": {"fastest_at_400_°C": "NH3 → NH2 + H", "log10 of a ceiling on the calculated channels' forward rate per second at 200, 300 and 400 °C": {"ωB97M-V": [-38.2, -29.6, -23.6], "PBE0-D3(BJ)": [-36.8, -28.6, -22.7], "r²SCAN-D4": [-36.3, -28.1, -22.3], "ωB97M(2)": [-38.4, -29.8, -23.8], "CCSD(T)": [-37.9, -29.4, -23.5]}}}}, "simulated_growth": {"about": "Simulated every 25 °C. Growth is the metal's atoms a nm² in the last cycle, and counts from 0.15. It's unlimited, as in chemical vapour deposition, if it's over 30 or if a dose of the precursor by itself still deposits over a quarter as much after 200 to 1,900 s of it, on the shared steps, which lack any traps or routes that this cycle's add. That deposit may then still be changing, by tenfold or more. What one reactant deposits otherwise is named at about that share, and etching is a net loss of the metal. Such rates assume an endless supply of gas. Self-limited growth needn't be saturated, since the cycle may clear the residues that stop a reactant by itself. A window is where growth is self-limited, the metal's share of the deposit is within 9 at.% of the film's, the precursor doesn't go on depositing with its residues, and no foreign solid is named. One is named only if it's favoured at the end of every dose (in unlimited growth, of the precursor's), among the elements and the incomplete set of compounds, nearly all binary, that were calculated. The face also has to hold over one atom a nm² of each of its foreign elements, even if only in whole ligands, so a solid may be favoured within a window too. Of several, the one that gains most for each of its atoms is named, though another may be more stable. Wherever growth passed those tests as self-limited, up to five cycles were also run with the precursor's dose 100 times as long, and likewise with that of any co-reactant with Al or Zn. The precursor's part of a deposit is its metal, and that co-reactant's is all the rest. Unless that part was then under 4.5 atoms a nm², or under 7.5 times the usual growth, whole runs followed with the dose 10 and 100 times as long, and one that swings gives its mean. A rise from one length to the next is steep if each usual dose's length adds over 0.15 atoms a nm², and over a quarter of the usual growth. Growth doesn't count as self-limited where that part passes 45 atoms a nm² (80 for the precursor on a metal, with a co-reactant of Si or B, or with one of Al or Zn where the precursor alone deposits under 0.15) with or after a steep rise, even if it then levels off. Where the hundredfold dose gave under 45, but over 13.5 and over 22.5 times the usual growth, a dose 1,000 times as long was run too, which counts only if its own rise is steep. All those runs start from the clean face, which a longer dose can poison sooner, so a rise can be missed. The amounts are given up to 400 °C, and not for the further runs. All four functionals put every checked deposition from a halide, a carbonyl or RuO4 too far uphill, by about half of its enthalpy's mean size, so a lack of growth, or etching, may be false even where they agree.", "doubt": "With no Hubbard U, rev-vdW-DF2 forms NiO from its elements with a static energy of -1.50 eV, 40% less in size than r²SCAN+rVV10's -2.51, so it may miss an oxide. The precursor's carbon has no sink in the model's main runs, so any that stays shuts the face, and limits the growth by assumption. A lack of deposition by the precursor alone, or a window's upper end, is therefore no sign that it's stable. In the other limit, if its carbon can also become graphite with no barrier, which may be too easy, the precursor alone first goes on depositing at 150 °C in rev-vdW-DF2. Only bare C atoms and chains become graphite, so any other fragments can jam the face, and delay that by over 100 K. Growth counts as self-limited at 300 to 325 °C in rev-vdW-DF2, but may not be saturated, since at up to 100 K less the deposit rises steeply with a longer dose. Near or below the simulated amounts of N*, DFT's layers rebuild the face or react, so their saturation is unsure, and a real face may go on reacting. Whether rev-vdW-DF2 has a window rests on which adsorbates are assumed to crowd each other.", "rev-vdW-DF2": {"outcomes": {"50 to 100 °C": "no growth of Ni, with solid C favoured", "125 to 150 °C": "self-limited growth, with solid C favoured", "175 to 225 °C": "self-limited growth, with solid Ni3N (which is unstable to its elements at 300 °C, and so stands for an impure film) favoured; the precursor by itself deposits more if its residues can form Ni3C (which is unstable to its elements at 300 °C, and so stands for an impure film)", "250 to 275 °C": "growth, with solid Ni3N (which is unstable to its elements at 300 °C, and so stands for an impure film) favoured; the deposit rises steeply with a longer dose of Ni(dmap)2, to several layers; the precursor by itself deposits more if its residues can form Ni3C (which is unstable to its elements at 300 °C, and so stands for an impure film)", "300 to 325 °C": "self-limited growth", "350 to 550 °C": "unlimited growth, with solid C favoured", "575 to 650 °C": "unlimited growth, with solid C favoured; the precursor by itself deposits more if its residues can form Ni3C (which is unstable to its elements at 300 °C, and so stands for an impure film)"}, "°C": [100, 150, 200, 250, 300, 350, 400], "Ni in a cycle": [0.038, 0.3, 0.48, 1.2, 10, 49, 63], "Ni from the precursor alone, with no sink for its carbon": [0, 0, 0, 0.0098, 0.024, 0.048, 0.12], "the same if its residues can form solids": [0, 0, 0.37, 0.51, 0.67, 0.75, 0.88], "Ni from the precursor alone, if its residues can form solids, and its carbon graphite, with no barrier": [0, 0.19, 0.34, 0.46, 0.6, 0.7, 0.84], "atoms a nm² in a cycle with longer doses of Ni(dmap)2": {"150 °C": {"times as long": [1, 10, 100], "Ni": [0.3, 1.9, 9.2]}, "175 °C": {"times as long": [1, 10, 100, 1000], "Ni": [0.44, 2.8, 19, 44]}, "200 °C": {"times as long": [1, 10, 100, 1000], "Ni": [0.48, 2.6, 30, 72]}, "225 °C": {"times as long": [1, 10, 100, 1000], "Ni": [0.56, 4.0, 38, 100]}, "250 °C": {"times as long": [1, 10, 100], "Ni": [1.2, 5.6, 69]}, "275 °C": {"times as long": [1, 10, 100], "Ni": [1.8, 32, 78]}}, "still_changing_in_the_last_cycle": "75 to 100 °C", "earlier_cycles_that_did_grow_where_the_last_doesn't,_if_ten_or_more": {"75 °C": 58, "100 °C": 31}, "C left in broken ligands by its first dose": [11, 11, 11, 9.6, 7.8, 8.6, 9.5], "at_100_°C_where_the_cycles_give_no_growth": {"left_on_each_nm2": {"N*": 9.3, "CH3N(C)CH2CCH*": 2.5, "O*": 1.1, "CH3N(C)CHC*": 0.39}, "most_limiting_step": "Ni(dmap)2* → Ni(CH3N(CH3)CH2C(CH3)O)(dmap)* + H*, in the dose and purge of Ni(dmap)2. Its barrier on the bare face is 0.79 eV. Made ten times faster both ways, it raises the growth a few cycles later from 0.034 to 0.15, the most of 16 tried that pile up no residue. Over the last 20 of 200 more cycles the mean growth is 0.07 with that haste, and 0.021 without."}}, "r²SCAN+rVV10": {"outcomes": {"50 to 150 °C": "no growth of Ni, with solid C favoured", "175 to 225 °C": "self-limited growth, with solid C favoured", "250 to 650 °C": "self-limited growth"}, "°C": [100, 150, 200, 250, 300, 350, 400], "Ni in a cycle": [0, 0.1, 2.3, 2.8, 3.1, 2.9, 3.6], "Ni from the precursor alone, with no sink for its carbon": [0, 0, 0, 0, 0, 0, 0], "Ni from the precursor alone, if its residues can form solids, and its carbon graphite, with no barrier": [0.021, 0.028, 1.9, 11, 120, 1100, 7400], "C left in broken ligands by its first dose": [11, 12, 11, 9.3, 9.0, 9.1, 9.5], "at_150_°C_where_the_cycles_give_no_growth": {"left_on_each_nm2": {"N*": 6.2, "NH*": 3.3, "CH3N(C)CH2CCH*": 2.8, "CN*": 0.73}, "most_limiting_step": "dmap* → CH3N(CH3)CH2C(CH3)O* + H*, in the dose and purge of Ni(dmap)2. Its barrier on the bare face is 1.00 eV. Made ten times faster both ways, it raises the growth a few cycles later from 0.1 to 0.28, the most of 34 tried that pile up no residue. Over the last 20 of 200 more cycles the mean growth is 0.27 with that haste, and 0.1 without."}}, "optB88-vdW": {"outcomes": {"50 to 75 °C": "no growth of Ni, with solid C favoured", "100 to 150 °C": "self-limited growth, with solid C favoured", "175 °C": "self-limited growth, with solid Ni3N (which is unstable to its elements at 300 °C, and so stands for an impure film) favoured", "200 to 275 °C": "growth, with solid Ni3N (which is unstable to its elements at 300 °C, and so stands for an impure film) favoured; the deposit rises steeply with a longer dose of Ni(dmap)2, to several layers; the precursor by itself deposits more if its residues can form Ni3C (which is unstable to its elements at 300 °C, and so stands for an impure film)", "300 °C": "growth; the deposit rises steeply with a longer dose of Ni(dmap)2, to several layers", "325 to 650 °C": "unlimited growth, with solid C favoured"}, "°C": [100, 150, 200, 250, 300, 350, 400], "Ni in a cycle": [0.16, 1.5, 2.5, 2.6, 15, 64, 80], "Ni from the precursor alone, with no sink for its carbon": [0.024, 0, 0.021, 0.27, 0.66, 3.6, 12], "the same if its residues can form solids": [0.024, 0, 0.84, 2.0, 3.5, 4.1, 4.4], "Ni from the precursor alone, if its residues can form solids, and its carbon graphite, with no barrier": [0.024, 0.25, 0.8, 1.8, 2.9, 3.6, 4.0], "atoms a nm² in a cycle with longer doses of Ni(dmap)2": {"100 °C, where a longer dose's amounts are still changing": {"times as long": [1, 10, 100], "Ni": [0.16, 0.13, 0.38]}, "175 °C": {"times as long": [1, 10, 100], "Ni": [2.5, 11, 35]}, "200 °C": {"times as long": [1, 10, 100], "Ni": [2.5, 11, 52]}, "225 °C": {"times as long": [1, 10, 100], "Ni": [2.3, 14, 72]}, "250 °C": {"times as long": [1, 10, 100], "Ni": [2.6, 20, 110]}, "275 °C": {"times as long": [1, 10, 100], "Ni": [3.9, 54, 150]}, "300 °C": {"times as long": [1, 10, 100], "Ni": [15, 80, 200]}}, "still_changing_in_the_last_cycle": "100 and 150 °C", "C left in broken ligands by its first dose": [11, 11, 11, 10, 7.4, 8.9, 9.4], "at_75_°C_where_the_cycles_give_no_growth": {"left_on_each_nm2": {"CH3N(C)CH2CH(CH3)O*": 2.1, "NH*": 0.78, "CH3N(C)CH2CCH*": 0.34}, "most_limiting_step": "Ni(dmap)2* → Ni(CH3N(CH3)CH2C(CH3)O)(dmap)* + H*, in the dose and purge of Ni(dmap)2. Its barrier on the bare face is 0.86 eV. Made ten times faster both ways, it raises the growth a few cycles later from 0.074 to 0.32, the most of 12 tried that pile up no residue. Over the last 20 of 200 more cycles the mean growth is 0.27 with that haste, and 0.063 without."}}, "RPBE": {"outcomes": {"50 to 650 °C": "no growth of Ni"}, "°C": [100, 150, 200, 250, 300, 350, 400], "Ni in a cycle": [0, 0, 0, 0, 0, 0, 0], "Ni from the precursor alone, with no sink for its carbon": [0, 0, 0, 0, 0, 0, 0], "Ni from the precursor alone, if its residues can form solids, and its carbon graphite, with no barrier": [0, 0, 0, 0, 0, 0, 0], "C left in broken ligands by its first dose": [0, 0, 0, 0, 0, 0, 0], "at_400_°C_where_the_cycles_give_no_growth": {"left_on_each_nm2": {"N*": 0.56}, "most_limiting_step": "Ni(dmap)2* → Ni(CH3N(CH3)CH2C(CH3)O)(dmap)* + H*, in the dose and purge of Ni(dmap)2. Its barrier on the bare face is 0.63 eV. Made ten times faster both ways, it raises the growth a few cycles later from 0.0001 to 0.00099, the most of 12 tried that pile up no residue. Over the last 20 of 200 more cycles the mean growth is 0.00099 with that haste, and 0.0001 without."}}, "rev-vdW-DF2, if every adsorbate crowds every other": {"50 to 150 °C": "no growth of Ni, with solid C favoured", "175 °C": "no growth of Ni, with solid Ni3N (which is unstable to its elements at 300 °C, and so stands for an impure film) favoured", "200 °C": "no growth of Ni, with solid Ni3N (which is unstable to its elements at 300 °C, and so stands for an impure film) favoured; the precursor by itself deposits more if its residues can form Ni3C (which is unstable to its elements at 300 °C, and so stands for an impure film)", "225 °C": "self-limited growth, with solid Ni3N (which is unstable to its elements at 300 °C, and so stands for an impure film) favoured; the precursor by itself deposits more if its residues can form Ni3C (which is unstable to its elements at 300 °C, and so stands for an impure film)", "250 °C": "self-limited growth, with solid Ni3N (which is unstable to its elements at 300 °C, and so stands for an impure film) favoured", "275 to 300 °C": "self-limited growth; the precursor by itself deposits more if its residues can form Ni3C (which is unstable to its elements at 300 °C, and so stands for an impure film)", "325 to 650 °C": "unlimited growth, with solid C favoured; the precursor by itself deposits more if its residues can form Ni3C (which is unstable to its elements at 300 °C, and so stands for an impure film)"}}, "one_simulated_cycle": {"about": "Cycle 20 of rev-vdW-DF2's simulation at 325 °C, on each nm². Only the largest amounts are given.", "doses": [{"dose": "Ni(dmap)2", "gases_given_off_less_taken_up": {"CH3N(CH3)CH2C(CH3)O(g)": 54, "H2(g)": 38, "Ni(dmap)2(g)": -28, "HCN(g)": 6.0, "CO(g)": 1.1, "CO2(g)": 0.5, "H2O(g)": 0.14}, "left_after_its_purge": {"O*": 2.0, "C2*": 1.8, "N*": 0.71, "CN*": 0.38, "C*": 0.063}}, {"dose": "NH3", "gases_given_off_less_taken_up": {"H2(g)": 180, "NH3(g)": -120, "N2(g)": 58, "HCN(g)": 3.9, "H2O(g)": 0.027, "CO(g)": 0.0098}, "left_after_its_purge": {"N*": 4.7, "O*": 2.0, "CN*": 0.12}}]}, "simulated_window_up_to_400_°C": {"rev-vdW-DF2": "300 to 325 °C", "r²SCAN+rVV10": "250 to 400 °C", "optB88-vdW": "none", "RPBE": "none", "agreement": "The functionals disagree on whether there is one.", "rev-vdW-DF2, if every adsorbate crowds every other": "none", "what the precursor's own deposition leaves of each window if its carbon can also become graphite with no barrier": {"rev-vdW-DF2": "300 to 325 °C", "r²SCAN+rVV10": "none"}, "caveat": "Within rev-vdW-DF2's window, a long dose of the precursor by itself favours solid C. It might go on decomposing on that solid, which the model can't show, so a real window may end far lower.", "solids_within_a_cycle": "At 325 °C rev-vdW-DF2 favours solid C after Ni(dmap)2, by 0.93 eV an atom; and Ni3N (which is unstable to its elements at 300 °C, and so stands for an impure film) after NH3, by 0.06 eV an atom. The model keeps such atoms on top, for another dose to remove, so a real film may be less pure, or that solid.", "self-limited growth, without the window's other conditions": {"rev-vdW-DF2": "125 to 225 and 300 to 325 °C", "r²SCAN+rVV10": "175 to 400 °C", "optB88-vdW": "100 to 175 °C", "RPBE": "none"}}}